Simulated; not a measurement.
{"formula": "Ba2SrBN3", "space_group": "P4/mmm", "property": "relaxed structure and formation energy", "method": {"name": "r²SCAN", "program": "dft", "known_error": "On compounds other than oxides and halides in our tests, it missed measured formation enthalpies by 0.06 eV per atom and volumes by 1.6% on average. Its competing phases and elements may have used any of our builds. Put on one zero, their energies agreed within 0.13 meV per atom in nine of ten, but about one magnetic run in fifty ended in another state."}, "notes": ["The hull is built from a list of measured and predicted phases of these elements, in the same method. Most of those were relaxed by a learned potential and then loosely by DFT, which in a few left the potential's cell as it was.", "A label such as N1 counts that element's sites, in the structure's order.", "The formation energy is relative to bcc Ba, fcc Sr (ferromagnetic in r²SCAN, unlike the real metal; the moments lower that metal by about 8 meV per Sr atom), α-rhombohedral B and N₂ molecules.", "Our list of phases has no other structure of this formula, so none was compared.", "The gap in r²SCAN is typically 20 to 30% too narrow, by our tests."], "caution": "Some of these results are doubtful; see the notes after them.", "values": {"formation_energy_eV_per_atom": -1.034, "energy_above_hull_meV_per_atom": 11, "cohesive_energy_eV_per_atom": 4.81, "band_gap_eV": 1.13, "gap_is_direct": false, "least_direct_gap_eV": 1.26, "density_g_per_cm3": 4.97, "volume_Å3_per_atom": 19.83, "magnetic_order": "none", "dimensions_of_bonding": 3, "is_polar": false, "nearest_neighbours_Å": {"B–N": 1.35, "Ba–N": 2.49, "Sr–N": 2.85}, "neighbours": {"Ba": "5 N (1 at 2.49 and 4 at 2.88 Å) [BaN₅ square pyramid]", "Sr": "6 N (4 at 2.85 and 2 at 2.93 Å) [SrN₆ octahedron]", "B": "2 N at 1.35 Å (180° apart)", "N1": "2 Ba at 2.49 Å (180° apart) and 4 Sr at 2.85 Å", "N2": "1 B at 1.35 Å, 4 Ba at 2.88 Å and 1 Sr at 2.93 Å"}, "shortest_distances_of_other_pairs_Å": {"Ba–Ba": 3.59, "Ba–Sr": 3.78}, "lowest_mixture_of_other_formulas": [{"formula": "Ba3B2N4", "space_group": "P2_12_12_1", "share_of_atoms": 0.429, "formation_energy_eV_per_atom": -1.225, "structure_is_from": "the Materials Project"}, {"formula": "Sr3BN3", "space_group": "P4/mmm", "share_of_atoms": 0.333, "formation_energy_eV_per_atom": -1.109, "structure_is_by_analogy": true}, {"formula": "Ba12N7", "space_group": "P2/m", "share_of_atoms": 0.213, "formation_energy_eV_per_atom": -0.624, "structure_is_from": "our own calculations"}, {"formula": "BaN2", "space_group": "C2/c", "share_of_atoms": 0.025, "formation_energy_eV_per_atom": -0.68, "structure_is_from": "the Materials Project"}], "energy_above_that_mixture_meV_per_atom": 11}, "structure": {"cell": {"a": 4.027, "c": 8.561}, "sites": [["Ba", "2g", 0, 0, 0.2906], ["Sr", "1c", 0.5, 0.5, 0], ["B", "1d", 0.5, 0.5, 0.5], ["N", "1a", 0, 0, 0], ["N", "2h", 0.5, 0.5, 0.342]], "relaxed_in": "r²SCAN", "before_relaxation": {"source": "a calculated one, made by putting other elements into a structure from the Materials Project or the Crystallography Open Database and relaxing it with the learned potential PET-OMat", "space_group": "P4/mmm", "cell": {"a": 4.062, "c": 8.653}, "sites": [["Ba", "2g", 0, 0, 0.2923], ["Sr", "1c", 0.5, 0.5, 0], ["B", "1d", 0.5, 0.5, 0.5], ["N", "1a", 0, 0, 0], ["N", "2h", 0.5, 0.5, 0.3426]]}}, "notes_on_the_results": {"notes": ["A learned potential took the relaxation's first steps, and DFT finished it. Its relaxation looked for no distortion of lower symmetry, except any that an order of spins or orbitals brings. A separate calculation of its harmonic phonons, in the same method, gave an imaginary mode. That may mean that the crystal would distort at 0 K. These values are for the structure as given.", "Through its 5 N, Ba shares edges with 4 Ba and 4 Sr, and corners with 5 Ba (Ba–N–Ba 162 to 180°). Through its 6 N, Sr shares edges with 8 Ba and 4 Sr, and corners with 4 Sr (Sr–N–Sr 180°). That count leaves out B.", "No moments survive from a start with parallel spins.", "The band gap is indirect, from M to Γ. The least direct gap lies at Γ."]}, "run_times": {"relaxation_and_ground_state": ["r²SCAN single point, 2 runs (7 atoms): 6 s (294 k-points) and 8 s (64 k-points, spin-polarised) on 4 vCPUs (AMD EPYC).", "r²SCAN relaxation (7 atoms, 64 k-points, 5 steps): 8 s on 4 vCPUs (AMD EPYC).", "r²SCAN single point with band energies, 2 runs (7 atoms, 64 k-points): 6 s (bands at 6 k-points) and 8 s (bands at 64 k-points) on 4 vCPUs (AMD EPYC).", "Together these used 2.4 vCPU-minutes."]}}